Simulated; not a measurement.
{"formula": "KNaAgF6", "space_group": "C2", "property": "band gap", "method": {"name": "HSE06, without phonons or spin–orbit coupling", "program": "dft", "known_error": "We have no test on such magnets, and in our tests on 44 magnetic insulators of 3d metals HSE06 missed the measured gap by 0.7 eV on average."}, "notes": ["The least direct gap is taken within one spin.", "Coordinates of k are in the reciprocal axes of the conventional cell.", "The remaining notes are on the crystal's structure and ground state.", "r²SCAN can choose the wrong magnetic order, or give one to a crystal that really has none."], "caution": "The crystal's structure or ground state is in some doubt; see the notes after the results.", "structure": {"cell": {"a": 5.839, "b": 9.609, "c": 5.521, "beta": 90.99}, "sites": [["K", "2a", 0, 0, 0], ["Na", "2b", 0, 0.6764, 0.5], ["Ag", "2b", 0, 0.3342, 0.5], ["F", "4c", 0.1388, 0.4793, 0.693], ["F", "4c", 0.1516, 0.1934, 0.6927], ["F", "4c", 0.2112, 0.8254, 0.7196]], "relaxed_in": "r²SCAN", "starting_structure": "a calculated one from the Alexandria database"}, "values": {"band_gap_eV": 2.21, "gap_type": "indirect, but nearly direct", "valence_top_at": "Γ", "conduction_bottom_at": "zone-boundary point k = (0, 1, 0.5)", "least_direct_gap_eV": 2.22, "least_direct_gap_at": "zone-boundary point k = (0, 1, 0.5)", "sizes_of_the_largest_moments_within_atomic_spheres_μB": {"Ag": 0.38, "F": 0.24}}, "ground_state": {"method": "r²SCAN", "program": "dft", "energy_above_hull_meV_per_atom": 25, "band_gap_eV": 0.7, "magnetic_order": "ferromagnetic", "kind_of_order_is_decided_in_this_method": false}, "notes_on_the_results": {"notes": ["Both edges belong to the majority spin.", "The remaining notes are on the crystal's structure and ground state.", "The magnetic order is undecided, since the lowest states are too close to rank with confidence."]}, "run_times": {"this_property": ["HSE06 single point with band energies (9 atoms, 60 k-points, bands at 7 k-points, spin-polarised): 79 s on 16 vCPUs (Intel Xeon)."]}}